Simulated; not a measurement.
{"formula": "Cu4Zr7S16", "space_group": "R3m", "property": "point defect", "of": {"defect": "interstitial Zr"}, "method": {"name": "HSE06 supercell at one k-point, with the atoms held where r²SCAN left them after a search in PBEsol, and corrected for its size", "program": "VASP 6.6.1, with our DFT code for the band gap and the permittivities, and pydefect 0.10.1 for the correction"}, "notes": ["Charges from +4 to −2 were calculated, in a supercell of 81 atoms whose images lie 12.7 Å apart. There, at one mean-value k-point, away from Γ, VASP relaxed 17 defect structures with PBEsol, and then, with r²SCAN, the best at each charge that the defect held. A relaxation stops, often at its first step in the second functional, once it is predicted to gain under 4 meV more in the first or 8 meV in the second, and that gain is counted. One that runs out of steps may have up to 50 meV left. The size correction (after Kumagai and Oba) uses a static permittivity of 18 to 30 by axis, from our DFT code's perturbation theory with r²SCAN. That functional gives this crystal a direct gap of only 0.46 eV, so the permittivity is a rough one, from a coarse k-mesh that avoids the points of high symmetry.", "VASP then ran HSE06 on four of the defect's structures and on the perfect cell, with the atoms held. Those are the states that were stable in r²SCAN or might become so, with any other spin that lay lowest in PBEsol but that neither of the two could hold, and the hybrid hasn't tested any other charge. The valence-band top is the perfect cell's highest level, moved by r²SCAN's step from its k-point to the true top, and the gap of 1.1 eV is HSE06's by our DFT code.", "Where Zr has a partly filled d or f shell, its levels are less sure, since its structures and spins come from semilocal functionals, and a hybrid too can misplace such a shell.", "Each charge's spin was chosen at a k-point that splits degenerate levels, and in PBEsol unless another came close there, so a higher one may be the true one. Only its likeliest places were calculated, so a lower one may have been missed. Only the nearest neighbours are listed, so longer bonds may be left out.", "The remaining notes are on the crystal's structure and ground state.", "r²SCAN puts Cu's and Ag's filled d levels too high, so such a compound's gap is typically 0.6 to 1.1 eV too narrow, and can close."], "caution": "Some of these results are doubtful; see the notes after them.", "structure": {"cell": {"a": 7.424, "c": 35.788}, "sites": [["Cu", "3a", 0, 0, 0], ["Cu", "3a", 0, 0, 0.119], ["Cu", "3a", 0, 0, 0.2866], ["Cu", "3a", 0, 0, 0.6202], ["Zr", "3a", 0, 0, 0.8099], ["Zr", "9b", 0.1616, 0.8384, 0.3891], ["Zr", "9b", 0.1676, 0.8324, 0.8931], ["S", "3a", 0, 0, 0.1845], ["S", "3a", 0, 0, 0.4304], ["S", "3a", 0, 0, 0.6838], ["S", "3a", 0, 0, 0.9341], ["S", "9b", 0.1612, 0.8388, 0.7658], ["S", "9b", 0.1678, 0.8322, 0.2642], ["S", "9b", 0.1694, 0.8306, 0.0176], ["S", "9b", 0.1743, 0.8257, 0.5178]], "relaxed_in": "r²SCAN", "starting_structure": "a guess, made by putting other elements into another crystal's structure, and relaxing or resizing it with learned potentials"}, "values": {"host_band_gap_eV": 1.09, "stable_charges": null, "transition_levels": [{"charges": "+4/+3", "above_valence_band_eV": null, "below_conduction_band_eV": null}, {"charges": "+3/+1", "above_valence_band_eV": null, "below_conduction_band_eV": null}, {"charges": "+1/0", "above_valence_band_eV": null, "below_conduction_band_eV": null}]}, "ground_state": {"method": "r²SCAN", "program": "our DFT code", "energy_above_hull_meV_per_atom": 0, "magnetic_order": "none"}, "notes_on_the_results": {"notes": ["A carrier that is widely spread in r²SCAN isn't shown to be localised in the hybrid. In so small a cell its exchange with itself and the size correction then make its level too deep, so that isn't settled.", "As the Fermi level rises through the gap, the defect's charge seems to go from +4 to +3, then +1, then 0. (+4/+3) isn't settled, and came out 0.93 eV above the valence-band top and 0.16 eV below the conduction-band bottom. (+3/+1) isn't settled, and came out 1.06 eV above the valence-band top and 0.03 eV below the conduction-band bottom. It takes more than one electron at once, but there the charge +2 lies 0.00 eV higher, so near that a negative U isn't shown. (+1/0) is shallow: no deeper state of its electron was found, and a hydrogen-like model with a calculated band mass of 0.37 free-electron masses binds it by under 0.01 eV. No negative state was found to be stable in the gap.", "Counting from the valence-band top, the study from r²SCAN's energies, in the same gap, has (+4/+3) shallow, about 0.12 eV from the conduction-band bottom by a hydrogen-like model; (+3/+2) shallow, about 0.07 eV from the conduction-band bottom by a hydrogen-like model; (+2/+1) shallow, about 0.031 eV from the conduction-band bottom by a hydrogen-like model; (+1/0) shallow, under 0.01 eV from the conduction-band bottom by a hydrogen-like model.", "At a charge of +4, it has 6 S at 2.53 to 2.70 Å and 1 Cu at 2.73 Å. At a charge of +3, with one unpaired electron and 35% of the atoms' spin on one Zr, it has 6 S at 2.54 to 2.69 Å and 1 Cu at 2.72 Å. At a charge of +2, it has 6 S at 2.54 to 2.68 Å and 1 Cu at 2.71 Å."], "on_the_method": {"known_error": "This sort of defect wasn't checked systematically, but donors' levels deeper than 0.1 eV were 0.3 eV from measured ones on average, and anion vacancies' 0.5 eV."}}, "run_times": {"this_property": ["Our DFT code, r²SCAN single point (27 atoms, 25 k-points): 12 s on 4 vCPUs (AMD EPYC).", "Our DFT code, HSE06 single point (27 atoms, 32 k-points): 97 s on 32 vCPUs (Intel Xeon).", "Our DFT code, r²SCAN single point with band energies (27 atoms, 32 k-points, bands at 4 k-points): 12 s on 4 vCPUs (AMD EPYC).", "Our DFT code, r²SCAN DFPT permittivity and Born charges with their ground state (27 atoms, 25 k-points): 15 min on 16 vCPUs (AMD EPYC).", "Our DFT code, r²SCAN DFPT Γ-point phonons with their ground state (27 atoms, 25 k-points): 4.1 h on 16 vCPUs (Intel Xeon).", "pydefect, finite-size charge corrections, 26 runs: 2 to 4 s each on 4 vCPUs, summing to 62 s.", "Its runs, timed or not, include those on the perfect crystal, and the semilocal search for the defect's structures."]}}